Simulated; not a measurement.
{"formula": "LiC6", "space_group": "P6/mmm", "property": "plasma frequency and Fermi velocity", "method": {"name": "r²SCAN", "program": "The DFT code and BoltzTraP2 26.3.1", "known_error": "In our tests on 28 metals, its plasma frequencies missed the measured ones by 13% in the median and were mostly too high, most of all in the magnets Fe and FeSn, at 1.7 and 2.6 times the measured."}, "notes": ["BoltzTraP2 interpolated the bands from 270 irreducible k-points. The sums over the Fermi surface are at 300 K, without spin–orbit coupling. The plasma frequency is Drude's, unscreened. All electrons are taken to have one mean free path λ, which isn't calculated. Correlations that make electrons heavier are left out."], "structure": {"cell": {"a": 4.306, "c": 3.681}, "sites": [["Li", "1a", 0, 0, 0], ["C", "6k", 0.3336, 0, 0.5]], "relaxed_in": "r²SCAN", "starting_structure": "a calculated one from the Materials Project"}, "values": {"plasma_frequency_eV": 5.89, "rms_fermi_velocity_1e5_m_per_s": 8.58, "resistivity_times_mean_free_path_1e-16_ohm_m2": 12.7, "lowest_plasma_frequency_eV": 2.79, "highest_plasma_frequency_eV": 6.94, "resistivity_times_mean_free_path_along_best_axis_1e-16_ohm_m2": 9.47, "resistivity_times_mean_free_path_along_worst_axis_1e-16_ohm_m2": 40.4}, "measured": ["Measured: plasma energy 5.5 eV (in the basal plane, optical reflectance)."], "ground_state": {"method": "r²SCAN", "program": "dft", "energy_above_hull_meV_per_atom": 2, "magnetic_order": "none"}, "notes_on_the_results": {"notes": ["The plasma frequency is 6.94 eV in the ab plane and 2.79 along c, with a root mean square of 5.89.", "The resistivity times λ is 9.47 × 10⁻¹⁶ Ω m² in the ab plane and 40.4 along c, with a harmonic mean of 12.7."]}, "run_times": {"this_property": ["r²SCAN single point with band energies, 3 runs (7 atoms, 891 k-points): from 6 s (bands at 112 k-points) to 7 s (bands at 320 k-points) on 4 vCPUs (AMD EPYC), summing to 19 s.", "BoltzTraP2, band interpolation and Boltzmann transport, 2 runs (7 atoms, 2 bands): 5 s (270 irreducible k-points) and 6 s (112 irreducible k-points) on 4 vCPUs (AMD EPYC).", "Together these used 2.0 vCPU-minutes."]}}